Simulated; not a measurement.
{"formula": "Ti3Te3Se", "space_group": "C2/m", "property": "random alloy", "of": {"alloy": "Ti3(Te1-xSex)4", "x": 0.25}, "method": {"name": "r²SCAN+rVV10 on a special quasirandom cell of 63 atoms, at 0 K and without the entropy of mixing", "program": "The DFT code, and icet 4.0 for the arrangement", "known_error": "We have no test on such alloys, and in our tests on eight alloys of two metals, the mixing energy missed the measured or fitted one by 17 meV per atom on average, and by 48 in Cu–Au."}, "notes": ["In our tests on small cells of metals, the k-points left errors of up to 4 meV per atom in the mixing energy. That couldn't be checked here, and the error may be larger.", "In our tests on metals, r²SCAN made strong magnets' moments 14% too large on average, and gave moments to many that have no magnetic order, which can also shift a mixing energy.", "Without a U, r²SCAN's gap in a compound with moments on an open d shell can be several times too narrow, or missing.", "The distances are means over each shared site's 4 or 5 nearest atoms.", "Se is spread evenly over 2 kinds of site, though real atoms may prefer one.", "The formation energy is relative to ω-Ti (lower in r²SCAN+rVV10 than its usual form), trigonal Te and trigonal Se."], "structure": {"cell": {"a": 14.275, "b": 3.8, "c": 6.89, "beta": 118.44}, "sites": [["Ti", "2a", 0, 0, 0], ["Ti", "4i", 0.2504, 0, 0.2983], [{"Te": 0.75, "Se": 0.25}, "4i", 0.11, 0, 0.4506], [{"Te": 0.75, "Se": 0.25}, "4i", 0.3649, 0, 0.0332]], "relaxed_in": "r²SCAN+rVV10", "starting_structure": "one between the relaxed Ti3Te4 and Ti3Se4, both begun in the structure of Ti3Te4, which is a calculated one from the Materials Project"}, "values": {"mixing_energy_meV_per_atom": 16.5, "interaction_parameter_eV_per_shared_site": 0.154, "formation_energy_eV_per_atom": -0.983, "net_spin_moment_μB_per_atom": 0.15, "mean_sizes_of_spin_moments_in_atomic_spheres_μB": {"Ti": 0.79}, "density_g_per_cm3": 6.12, "volume_Å3_per_atom": 23.47, "volume_above_vegards_law_percent": 0.5, "mean_nearest_neighbour_distances_Å": {"Ti–Te": 2.82, "Ti–Se": 2.66}}, "ground_state": {"method": "r²SCAN+rVV10", "program": "dft", "energy_above_hull_meV_per_atom": 20}, "notes_on_the_results": {"notes": ["Among measured and predicted phases the hull is of Ti3Te4 (C2/m) and Ti3Te2Se2 (C2/m), and lies 4 meV per atom below the end members in this structure, from which the mixing energy is taken.", "The cell's spins were started in the ferrimagnetic order that was found for Ti3Te4. Another cell, which was started in Ti3Se4's order, gave a mixing energy of 18.4 meV per atom, at x = 0.25. No other start was tried, so a lower state may exist, and a real alloy's spins may be disordered. The mixing energy is taken from each end member's own lowest state, which for Ti3Se4 is antiferromagnetic.", "Of its spins, 9 of the 27 on Ti ended against the net moment, and none had turned over.", "The structure is the supercell's average, in Ti3Te4's symmetry, and the atoms lie up to 0.25 Å from its sites. A learned potential took the relaxation's first steps, and DFT finished it."]}, "run_times": {"this_property": ["r²SCAN+rVV10 single point (7 atoms, 48 k-points, spin-polarised): 3.8 min on 4 vCPUs (Intel Xeon).", "r²SCAN+rVV10 single point, 3 runs (spin-polarised, light settings): from 54 s (7 atoms, 240 k-points) to 4.0 min (14 atoms, 180 k-points) on 16 vCPUs (AMD EPYC), summing to 7.2 min.", "r²SCAN+rVV10 relaxation, 3 runs (spin-polarised): from 45 s (7 atoms, 240 k-points, 9 steps) to 46 s (14 atoms, 135 k-points, 11 steps) on 16 vCPUs (AMD EPYC), summing to 2.3 min.", "r²SCAN+rVV10 single point (7 atoms, 240 k-points, light settings): 10 s on 4 vCPUs (AMD EPYC).", "r²SCAN+rVV10 single point, 16 runs (spin-polarised): from 11 s (7 atoms, 240 k-points, light settings) to 42 s (7 atoms, 640 k-points) on 16 vCPUs (AMD EPYC), summing to 5.3 min.", "r²SCAN+rVV10 single point with band energies (7 atoms, 640 k-points, bands at 372 k-points, spin-polarised): 40 s on 16 vCPUs (AMD EPYC).", "r²SCAN+rVV10 single point with density of states (7 atoms, 135 k-points, 1,080-point k-mesh for the density of states, spin-polarised): 14 s on 16 vCPUs (AMD EPYC).", "r²SCAN+rVV10+SOC single point with density of states (7 atoms, 135 k-points, 1,080-point k-mesh for the density of states): 6.5 min on 16 vCPUs (AMD EPYC).", "The learned potential PET-MAD, first guess at the structure, which DFT may not use (7 atoms): 11 s on 4 vCPUs (Intel Xeon).", "r²SCAN+rVV10 single point, 2 runs (7 atoms): 15 s (64 k-points, spin-polarised) and 17 s (384 k-points, light settings) on 4 vCPUs (Intel Xeon).", "r²SCAN+rVV10 single point, 25 runs (spin-polarised): from 9 s (7 atoms, 384 k-points, light settings) to 12 min (63 atoms, 60 k-points) on 16 vCPUs, summing to 30 min.", "r²SCAN+rVV10 relaxation, 5 runs (spin-polarised): from 21 s (7 atoms, 288 k-points, 7 steps) to 15 min (56 atoms, 36 k-points, 6 steps) on 16 vCPUs, summing to 29 min.", "r²SCAN+rVV10 single point with band energies (14 atoms, 384 k-points, bands at 236 k-points, spin-polarised): 86 s on 16 vCPUs (Intel Xeon).", "The learned potential PET-OMat, relaxations of the shaken end members, with the choice of their supercell, 2 runs: 47 s (63 atoms) and 47 s (56 atoms) on 4 vCPUs (AMD EPYC).", "icet and the learned potential PET-OMat, search for a special quasirandom structure, and its relaxation to start DFT from, 2 runs: 86 s (63 atoms) and 87 s (56 atoms) on 4 vCPUs (AMD EPYC).", "Together these used 23 vCPU-hours.", "Of these, the runs added for a random alloy's supercell (methods run: r²SCAN+rVV10, a learned potential) used 21 vCPU-hours.", "A calculation may also rest on runs that weren't added for it.", "Its runs, timed or not, include those on its pure end members."]}}